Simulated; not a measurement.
{"formula": "Ca6HfO8", "space_group": "Fm-3m", "property": "point defect", "of": {"defect": "Hf vacancy"}, "method": {"name": "r²SCAN supercell at one k-point, searched from several starting structures in PBEsol, corrected for its size, and set against HSE06's band edges", "program": "VASP 6.6.1, with our DFT code for the band edges and the permittivity, and pydefect 0.10.1 for the correction", "known_error": "This sort of defect wasn't checked systematically, but donors' levels deeper than 0.1 eV were 0.4 eV from measured ones on average, and anion vacancies' 0.6 eV; formation energies were 0.5 eV off for Schottky and Frenkel pairs, nearly all in halides, and a like calculation of neutral oxygen vacancies was 0.8 eV off."}, "notes": ["The band edges are HSE06's, by our DFT code, 5.8 eV apart. Aligned by the mean electrostatic potential, HSE06's valence-band top lies 0.72 eV below r²SCAN's, and its conduction-band bottom 0.39 eV above r²SCAN's, whose gap is 4.73 eV with the supercell's settings. These values leave out spin–orbit coupling, which narrows the ground state's gap by 0.04 eV. Unless it is said below, a deep level stays put while those edges move, so its depth changes by that edge's shift.", "Each charge's spin was chosen at a k-point that splits degenerate levels, and in PBEsol unless another came close there, so a higher one may be the true one. Only the nearest neighbours are listed, so longer bonds may be left out.", "The remaining notes are on the crystal's structure and ground state.", "The gap in r²SCAN is typically 20 to 30% too narrow, by our tests."], "caution": "Some of these results are doubtful; see the notes after them.", "structure": {"cell": {"a": 9.529}, "sites": [["Ca", "24d", 0, 0.25, 0.25], ["Hf", "4a", 0, 0, 0], ["O", "8c", 0.25, 0.25, 0.25], ["O", "24e", 0.2202, 0, 0]], "relaxed_in": "r²SCAN", "starting_structure": "a calculated one from the Materials Project"}, "values": {"stable_charges": null, "transition_levels": null, "formation_energy_with_fermi_level_at_valence_band_top_eV": null, "formation_energy_with_fermi_level_in_mid_gap_eV": null}, "ground_state": {"method": "r²SCAN", "program": "our DFT code", "energy_above_hull_meV_per_atom": 12, "magnetic_order": "none"}, "notes_on_the_results": {"notes": ["Charges from +4 to −4 were calculated, in a supercell of 60 atoms whose images lie 9.5 Å apart. There, at one mean-value k-point, away from Γ, VASP relaxed 57 defect structures with PBEsol, and then, with r²SCAN, the best at each charge that the defect held. A relaxation stops, often at its first step in the second functional, once it is predicted to gain under 4 meV more in the first or 8 meV in the second, and that gain is counted. One that runs out of steps may have up to 50 meV left. The size correction (after Kumagai and Oba) uses a static permittivity of 12.4.", "The defect's levels aren't settled, since at a charge of +1 and −1 a run didn't finish or didn't settle.", "The study goes on without counting those runs of the defect, so none of the numbers below is settled. That leaves no calculated state at a charge of +1 and −1, though one there may be stable. It may lie far lower, so any formation energy below may be far too high, and any charge beyond those that were calculated is a guess. As the Fermi level rises through the gap, the defect's charge goes from +3 to +2, then 0, then −2, then −3, then −4. (+3/+2) lies 0.18 eV above the valence-band top and 5.67 eV below the conduction-band bottom. (+2/0) isn't settled: at a charge of +1, a state that holds its electron may be missing. Whatever that state's energy, the charges +2 and 0 cross 1.24 eV above the valence-band top and 4.60 eV below the conduction-band bottom. The charge of 0 may not be stable at all, since the state at a charge of +1 may lie lower. (0/−2) isn't settled: at a charge of −1, a state that holds its hole may be missing. Whatever that state's energy, the charges 0 and −2 cross 1.55 eV above the valence-band top and 4.29 eV below the conduction-band bottom. The charge of 0 may not be stable at all, since the state at a charge of −1 may lie lower. (−2/−3) isn't settled: it comes out 2.17 eV above the valence-band top and 3.68 eV below the conduction-band bottom, but would move towards the trapped hole's level by as much as that one is too deep. The crossing (−2/−4) doesn't depend on that, and lies 2.73 eV above the valence-band top. (−3/−4) lies 3.29 eV above the valence-band top and 2.55 eV below the conduction-band bottom: its hole traps itself on a single O (one with 4 Ca neighbours). That comes from the closed shell's own orbital, counted from the band edge, which avoids the self-interaction that spreads such a carrier. This level moves with that edge, so HSE06's shift is no part of its depth.", "At a charge of −4, its 6 nearest O (at first 2.10 Å away) move about 0.4 Å outwards. At a charge of −2, with two unpaired electrons and 92% of the atoms' spin on six O, its 6 nearest O (at first 2.10 Å away) move about 0.35 Å outwards. At a charge of 0, with two unpaired electrons and 76% of the atoms' spin on three O, one O atom nearby moves 1.6 Å, and then has 1 O at 1.46 Å. At a charge of +2, with two unpaired electrons and 92% of the atoms' spin on three O, one O atom nearby moves 1.7 Å towards the site, and then has 2 O at 1.48 Å. At a charge of +3, with one unpaired electron and 56% of the atoms' spin on two O, one O atom nearby moves 1.8 Å, and then has 1 O at 1.42 Å, while one other O atom moves 1.7 Å, and 5 atoms have between them formed 3 O–O bonds of 1.42 to 1.47 Å. At a charge of −3 the defect has the trapped hole. 85% of its orbital is on one O. The O's 4 bonds to Ca, of 2.30 Å, lengthen by 0.13 Å.", "Formation energy, not settled: 3.92 eV with the Fermi level in mid-gap (4.75 eV at the valence-band top and −7.40 eV at the conduction-band bottom), under the conditions of growth that favour the defect most, with a chemical potential, counted from the element at 0 K, of −9.63 eV for Hf, in equilibrium with O₂ gas at 1000 K and 1 bar, solid CaO from the Materials Project and solid CaHfO₃ from the Materials Project. Under the conditions that favour it least, it costs 9.61 eV more. Where the energy is below zero, the defect would form until it had moved the Fermi level. These energies put the crystal 12 meV per atom above its competing phases of other formulas, which is within the functional's error, so it is taken as level with them, which narrows the chemical potentials' range or fixes them.", "At a charge of −3 the defect can capture an electron from the conduction-band bottom, which frees 2.55 eV. Its luminescence isn't settled, since its levels aren't, so these numbers are only for information. The atoms then move, by 1.8 amu^½ Å in mass-weighted distance, and give 0.86 eV to phonons, so the emission peaks at 1.69 eV. Of that relaxation, 0.30 eV is the correction for the cell's size, mostly for the ions' polarisation beyond it. The motion and its forces are only those within the cell. By the forces that set off that motion, the phonons' mean energy is 47 meV, and so the Huang–Rhys factor is 18. That makes the band 0.47 eV wide at half its height in the cold, and 0.56 eV at 300 K. The two states' parabolas cross 0.83 eV up, which is the classical barrier to capture without light. Any error in HSE06's gap passes into these energies.", "At a charge of −2 or above, the vacancy's holes can bond the anions around it in many ways. So further starting structures brought those anions together, or moved one towards the empty site. The most promising new structures, if any, were also relaxed in r²SCAN, and count where it finds them clearly lower. A still lower one isn't ruled out. That near the valence-band top, and at so high a charge, (+3/+2) may not lie in the gap at all, given the error of the correction for the cell's size."]}, "run_times": {"this_property": ["Our DFT code, r²SCAN single point (15 atoms, 4×4×4 k-mesh): 7 s on 4 vCPUs (AMD EPYC).", "Our DFT code, HSE06 single point (15 atoms, 3×3×3 k-mesh): 24 s on 16 vCPUs (AMD EPYC).", "Our DFT code, r²SCAN single point with band energies (15 atoms, 5×5×5 k-mesh, bands at 4 k-points): 7 s on 4 vCPUs (AMD EPYC).", "Our DFT code, r²SCAN DFPT Γ-point phonons, permittivity and Born charges with their ground state (15 atoms, 4×4×4 k-mesh, further k-points of its own for the field's response): 23 s on 16 vCPUs (AMD EPYC).", "pydefect, finite-size charge corrections, 63 runs: 2 to 5 s each on 4 vCPUs, summing to 2.7 min.", "Its runs, timed or not, include those on the perfect crystal, and any on an element, but not those behind its hull of competing phases."]}}